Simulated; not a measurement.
{"formula": "BaMn2Si2O7", "space_group": "C2/c", "property": "band gap", "method": {"name": "HSE06, without phonons or spin–orbit coupling", "program": "dft", "known_error": "We have no test on such salts of divalent manganese, and in our tests on ten ionic halides without moments, to which it gave 4 to 6 eV, HSE06 was 1.1 to 2.6 eV narrower than the measured band gap."}, "notes": ["The least direct gap is taken within one spin.", "Excitations within a partly filled d shell can absorb light far below this gap.", "Coordinates of k are in the reciprocal axes of the conventional cell.", "The remaining notes are on the crystal's structure and ground state.", "r²SCAN+U can choose the wrong magnetic order, or give one to a crystal that really has none."], "structure": {"cell": {"a": 7.306, "b": 12.991, "c": 14.007, "beta": 90.17}, "sites": [["Ba", "8f", 0.1972, 0.0168, 0.1212], ["Mn", "4e", 0, 0.2295, 0.25], ["Mn", "4e", 0, 0.7697, 0.25], ["Mn", "8f", 0.0328, 0.2334, 0.5094], ["Si", "8f", 0.1732, 0.3986, 0.6199], ["Si", "8f", 0.214, 0.3781, 0.1349], ["O", "8f", 0.0085, 0.3263, 0.8655], ["O", "8f", 0.0853, 0.2778, 0.1149], ["O", "8f", 0.087, 0.4831, 0.1207], ["O", "8f", 0.117, 0.1091, 0.9386], ["O", "8f", 0.1731, 0.1115, 0.2982], ["O", "8f", 0.2226, 0.1334, 0.7541], ["O", "8f", 0.2477, 0.3663, 0.5149]], "relaxed_in": "r²SCAN+U (U = 1.7 eV on Mn)", "starting_structure": "a calculated one from the Materials Project"}, "values": {"band_gap_eV": 4.11, "gap_type": "between opposite spins", "valence_top_at": "zone-boundary point k = (0, 1, 0)", "conduction_bottom_at": "Γ", "least_direct_gap_eV": 4.18, "least_direct_gap_at": "Γ", "sizes_of_the_largest_moments_within_atomic_spheres_μB": {"Mn": 4.16}}, "ground_state": {"method": "r²SCAN+U", "program": "dft", "energy_above_hull_meV_per_atom": 0, "band_gap_eV": 3.14, "magnetic_order": "ferrimagnetic"}, "notes_on_the_results": {"notes": ["The valence top is in the spin of the negative moments, and the conduction bottom in the other."]}, "run_times": {"this_property": ["HSE06 single point with band energies (48 atoms, 12 k-points, bands at 3 k-points, spin-polarised): 1.9 min on 32 vCPUs (AMD EPYC)."]}}